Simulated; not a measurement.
{"step": "Sc(Cp)* + H* → Sc* + CpH*", "abbreviations": {"CpH": "cyclopentadiene, C5H6", "Cp": "cyclopentadienyl, C5H5"}, "face": "Al₃Sc(111)", "about": "Part of a network of reactions for the thermal atomic layer deposition of Al3Sc on itself. The slab was cut from the crystal at rev-vdW-DF2's lattice (a = 4.094 Å), and is 7.3 Å thick, with its lowest 50% of atoms held and Al and Sc outermost. In rev-vdW-DF2 it had the lowest surface energy of 9 endings of 5 low-index faces that aren't polar, each in its smallest cell, at chemical potentials midway between those of the film's equilibria with its two neighbouring solids. In rev-vdW-DF2's tests of this slab with Cl, CO and an adatom, a finer k-mesh than the energies' moved an energy of adsorption by up to 0.03 eV (2.3%), a wider cell (where the site was the same) by 0.04 eV (2.8%), and more held layers by 0.11 eV (7.6%), where the percentages are of those energies' mean size.", "method": "Plane-wave PAW DFT in our DFT code. rev-vdW-DF2 made the structures and vibrations, from starts that learned potentials proposed, and r²SCAN+rVV10, optB88-vdW and RPBE are single points on those structures. optB88-vdW is close kin to rev-vdW-DF2, so their agreement shows little, and RPBE has no dispersion, so it binds large fragments too weakly. A star marks what is adsorbed. Each fragment is alone in its cell on a clean face, where a film that grows is crowded and rough. Energies are electronic, with no zero-point energy unless they say so. The slab is Al48Sc16, with its lowest 32 atoms held, in a cell of 1.16 nm² by 25 Å, with a dipole correction. Its k-mesh is 2×2 shifted for structures and 3×3 shifted for energies, which are extrapolated from a Gaussian smearing of 0.2 eV. Each energy had a search for lower electronic states. rev-vdW-DF2's also tested for a magnet, and the other methods have spin only where it found one. Wavenumbers are with the slab held still, so by the reduced mass the stretch of a bond to one of its atoms is too low, by up to about half where that atom is much the lighter. Reactants and products are each at their lowest found, and apart, from runs that aren't among those timed here. Atoms count as bonded within 1.22 times the sum of their covalent radii plus 0.1 Å, and hollows of different stacking aren't told apart.", "search": "The learned potential PET-MAD began 64 scans, and refined the lowest. Another learned potential climbed from 32 copies of the lowest tops. DFT tried 1 of the lowest paths, and a lower one may exist. Moves between sites and conformers are taken to be faster than the step. One calculator jumped between all these structures, which is the likely cause of any warning on its trajectory's energy.", "known_errors": ["Against 15 barriers of small molecules on Ru, Rh, Ir and NiAl, derived from measurements (three are those of functionals that match molecular beams, one of them RPBE), the mean absolute error was 0.41 eV (46% of the mean size) in rev-vdW-DF2, 0.50 (55%) in r²SCAN+rVV10, 0.35 (39%) in optB88-vdW and 0.16 (18%) in RPBE. On average rev-vdW-DF2 put the 7 from the gas 0.56 eV (77%) too low, the 5 splittings on the surface 0.29 eV (31%) too low and the 3 recombinations 0.28 eV (22%) too high. In rev-vdW-DF2, 29 differences between them of over 0.2 eV (0.87 on average) were 58% off, and 86% had the right sign. So rev-vdW-DF2 missed our pass mark (0.2 eV and 25%, with differences under 50% off and 85% right in sign). RPBE met it. Trends between faces are barely tested. No measured case had a halogen, a precursor or a large ligand, or was on Mo or a silicide.", "In all 26 whole reactions that were checked against tabulated enthalpies (of metal halides, carbonyls and RuO₄), all four methods put the way from the gaseous precursor to the film too far uphill, by a mean 1.6 to 1.9 eV a molecule (47% to 57% of the mean size). Their spread doesn't show this error, and how it's shared among the steps is unknown.", "A random 162 steps were searched again on PET-MAD alone, about three times as hard and from another seed. In rev-vdW-DF2 its top was over 0.1 eV lower (about 14% of a typical barrier) in 24, and that much higher in 11. Only 10 of the lower ones were converged saddles that lead to the products, and those were at most 0.5 eV lower.", "As a test of the program alone, VASP made r²SCAN+rVV10 single points on the same structures for 1099 steps of smaller fragments without spin. Its barriers differed from our DFT code's by a mean 0.004 eV (0.6% of their mean size), and by at most 0.03."], "outcome": "The top is a saddle that was converged on DFT's forces, with a negative curvature along its mode. DFT relaxations from its two sides gave the structures before and after it. Those could stop at 0.05 eV/Å, so either may be a shelf and no true minimum. It's the highest point of a path of several stages, not all of which DFT followed.", "top_above_the_reactants_eV": {"rev-vdW-DF2": 2.73, "r²SCAN+rVV10": 3.11, "optB88-vdW": 2.79, "RPBE": 3.09, "range": "0.38 eV, 13% of their mean size (0.38 eV without RPBE)"}, "reaction_energy_eV": {"rev-vdW-DF2": 2.06, "r²SCAN+rVV10": 2.29, "optB88-vdW": 2.13, "RPBE": 2.41, "range": "0.35 eV, 16% of their mean size (0.23 eV without RPBE)", "signs": "agree"}, "rates": {"about": "By transition-state theory, at kT/h over the highest in free energy of the top and the two sides, with no tunnelling, diffusion or count of equivalent paths. Where two fragments meet, a constant is per site, and is to be multiplied by both coverages. The adsorbate's atoms vibrate harmonically on a rigid slab, with imaginary modes and those under 50 cm⁻¹ raised to that, which understates the entropy of what is loosely bound.", "°C": [200, 300, 400], "forward": {"rev-vdW-DF2_zero_point_change_to_the_top_eV": 0.09, "rev-vdW-DF2_prefactor_over_the_top_at_300_°C_per_s": "1.2e+12", "log10_rate_constant_per_s": {"rev-vdW-DF2": [-17.9, -12.7, -9.0], "r²SCAN+rVV10": [-22.1, -16.1, -11.9], "optB88-vdW": [-18.6, -13.2, -9.5], "RPBE": [-21.8, -15.9, -11.8], "range": [4.2, 3.4, 2.9], "range_without_RPBE": [4.2, 3.4, 2.9]}}, "backward": {"rev-vdW-DF2_zero_point_change_to_the_top_eV": -0.02, "rev-vdW-DF2_prefactor_over_the_top_at_300_°C_per_s": "7.1e+12", "log10_rate_constant_per_s": {"rev-vdW-DF2": [5.8, 7.1, 8.0], "r²SCAN+rVV10": [4.2, 5.8, 6.8], "optB88-vdW": [6.0, 7.2, 8.1], "RPBE": [5.7, 7.0, 7.9], "range": [1.8, 1.4, 1.3], "range_without_RPBE": [1.8, 1.4, 1.3]}}}, "in_rev-vdW-DF2": {"apart": {"Sc(Cp)*": "Sc to 3 Al and 1 Sc", "H*": "H to 2 Al and 1 Sc", "Sc*": "Sc to 3 Al", "CpH*": "C to 1 Sc (×2); C to 1 Al and 1 Sc (×2)"}, "along_the_path": {"before": {"eV_against_the_top_on_the_structures_mesh": -0.62, "parting_Sc1–C6_Å": 2.28, "forming_C10–H12_Å": 1.1, "bonded": "Sc to 3 Al and 1 Sc; C to 1 Sc (×2); C to 1 Al and 1 Sc"}, "top": {"eV_against_the_top_on_the_structures_mesh": 0.0, "parting_Sc1–C6_Å": 4.57, "forming_C10–H12_Å": 1.1, "bonded": "Sc to 4 Al and 2 Sc; C to 1 Al; C to 1 Sc (×2); C to 1 Al and 1 Sc"}, "after": {"eV_against_the_top_on_the_structures_mesh": -0.47, "parting_Sc1–C6_Å": 6.24, "forming_C10–H12_Å": 1.1, "bonded": "Sc to 3 Al; C to 1 Al and 1 Sc (×2); C to 1 Sc (×2)"}}, "at_the_top": {"bonds_to_the_slab_Å": {"Sc1–Al(s)": [2.5, 3.25, 3.34, 3.36], "Sc1–Sc(s)": [3.43, 3.59], "C2–Al(s)": [2.27], "C4–Sc(s)": [2.5], "C6–Sc(s)": [2.45], "C8–Al(s)": [2.36], "C8–Sc(s)": [2.72]}, "own_bonds_Å": {"C2–C4": 1.47, "C4–C6": 1.39, "C6–C8": 1.47, "C2–C10": 1.53, "C8–C10": 1.53}, "bader_charge_e": -0.42, "bader_charges_e": {"Sc1": 0.77, "C2": -0.49, "C4": -0.16, "C6": -0.17, "C8": -0.47, "C10": 0.04}, "work_function_eV": {"clean": 4.43, "with_it": 3.49}, "d_band_centre_of_the_bonded_atoms_when_clean_eV": 1.95, "largest_move_of_a_slab_atom_Å": 0.59, "wavenumbers_cm-1": "51i 47 82 91 115 206 237 238 305 450 586 681 714 750 783 874 882 896 940 982 991 1003 1061 1100 1165 1232 1243 1324 1417 1441 2836 2950 2995 3003 3110 3126", "structure_Å": "Sc1 0.00 0.00 1.89; C2 0.72 -6.79 2.10; H3 0.49 -7.81 2.43; C4 -0.29 -5.77 2.41; H5 -1.33 -5.98 2.64; C6 0.33 -4.53 2.44; H7 -0.16 -3.58 2.68; C8 1.75 -4.70 2.13; H9 2.42 -3.89 2.46; C10 2.02 -6.13 2.60; H11 2.05 -6.16 3.71; H12 2.94 -6.58 2.22; Sc(s) 2.73 0.11 -0.17; Sc(s) -2.92 0.07 -0.19; Al(s) -0.12 0.06 -0.60; Al(s) 1.28 -2.27 -0.04; Al(s) 1.31 2.57 0.16; Al(s) -1.51 -2.39 0.11; Al(s) 1.36 -7.52 0.05; Sc(s) 0.01 -4.98 0.06; Al(s) 2.86 -4.87 0.05"}}, "run_times": ["a search for a fragment's poses with the learned potential PET-MAD (75 atoms): 508 s on 16 vCPUs (Intel Xeon).", "a search for a step's saddles with the learned potential PET-MAD (76 atoms): 4,779 s on 16 vCPUs (AMD EPYC).", "rev-vdW-DF2 search for a saddle and its ends in our DFT code, with the learned potential PET-MAD choosing the steps (76 atoms): 697 s on 16 vCPUs (Intel Xeon).", "rev-vdW-DF2 relaxation of a slab in our DFT code (64 atoms): 17 s on 16 vCPUs (AMD EPYC).", "rev-vdW-DF2 single point on a slab in our DFT code, with a search for lower electronic states, 3 runs (64 to 76 atoms): 14 to 276 s each on 16 vCPUs (AMD EPYC).", "r²SCAN+rVV10 single point on a slab in our DFT code, with a search for lower electronic states, 2 runs (64 to 76 atoms): 59 to 117 s each on 16 vCPUs (AMD EPYC).", "optB88-vdW single point on a slab in our DFT code, with a search for lower electronic states, 2 runs (64 to 76 atoms): 23 to 62 s each on 16 vCPUs (AMD EPYC).", "RPBE single point on a slab in our DFT code, with a search for lower electronic states, 2 runs (64 to 76 atoms): 12 to 27 s each on 16 vCPUs (AMD EPYC).", "searches for saddles and their ends with a learned potential, and not DFT (76 atoms): 27 s on one shared H100.", "rev-vdW-DF2 force constants of an adsorbate by finite differences in our DFT code, 2 runs (76 atoms): 252 to 373 s each on 16 vCPUs (AMD EPYC)."]}